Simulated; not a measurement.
{"formula": "Sr2PdPuO6", "space_group": "R-3", "property": "band gap", "method": {"name": "HSE06, without phonons or spin–orbit coupling", "program": "dft", "known_error": "We have no test on such magnets, and in our tests on four magnetic dioxides of actinides HSE06 missed the measured gap by 0.3 eV on average."}, "notes": ["HSE06 with spin–orbit coupling isn't set up here for magnets.", "Spin–orbit coupling, which is left out, splits a partly filled f shell, and may change this gap markedly.", "Coordinates of k are in the reciprocal axes of the conventional cell.", "The remaining notes are on the crystal's structure and ground state.", "A partly filled 5f shell has several states in r²SCAN, and a calculation can end in one that is up to 0.1 eV per atom above the lowest, with another gap and another ranking of the magnetic orders.", "r²SCAN puts the filled 5f levels of plutonium too high and the empty ones too low, so the real gap may be much wider than r²SCAN's, as it was by 1.5 to 2 eV in our tests of three dioxides.", "The ground state's two gaps alone don't show whether spin–orbit coupling has inverted the bands.", "r²SCAN can choose the wrong magnetic order, or give one to a crystal that really has none."], "caution": "Some of these results are doubtful; see the notes after them.", "values": {"band_gap_eV": 2.04, "gap_type": "direct", "valence_top_at": "zone-boundary point k = (0, 0.5, 1)", "conduction_bottom_at": "zone-boundary point k = (0, 0.5, 1)", "least_direct_gap_eV": 2.04, "band_gap_with_spin_orbit_eV": null}, "structure": {"cell": {"a": 5.868, "c": 13.949}, "sites": [["Sr", "6c", 0, 0, 0.2446], ["Pd", "3a", 0, 0, 0], ["Pu", "3b", 0, 0, 0.5], ["O", "18f", 0.0152, 0.4376, 0.749]], "relaxed_in": "r²SCAN", "starting_structure": "a calculated one from the Open Quantum Materials Database"}, "ground_state": {"method": "r²SCAN", "program": "dft", "energy_above_hull_meV_per_atom": 78, "band_gap_eV": 0.47, "band_gap_with_spin_orbit_eV": 0.31, "magnetic_order": "ferromagnetic", "kind_of_order_is_decided_in_this_method": false}, "notes_on_the_results": {"notes": ["Both edges belong to the majority spin.", "The conduction bands are as low at a point near k = (0.23, −0.23, 0.4), to within 0.01 eV.", "HSE06 can hold up moments and open a false gap in a compound of a 4d or 5d metal that is really a metal, as many ruthenates and molybdates are.", "The remaining notes are on the crystal's structure and ground state.", "The crystal's relaxation began in space group P-1 with 10 atoms in the primitive cell, and ended within 0.03 Å of the higher symmetry of space group R-3.", "Started from a learned potential's guess instead, DFT relaxes the crystal into another form, with space group C2/m and 14.95 Å³ per atom, which is 31 meV per atom lower, and which the energy above the hull doesn't count.", "The ground state's moments on plutonium are the spins alone, without the orbital moments that spin–orbit coupling brings. The real moments on plutonium, and their order, may be quite different, or they may vanish."]}, "run_times": {"this_property": ["HSE06 single point with band energies, 2 runs (10 atoms, 60 k-points, bands at 9 k-points, spin-polarised): 4.5 to 5.3 min each on 16 vCPUs (Intel Xeon).", "PBEsol+U single point, 2 runs (10 atoms, 3×3×3 k-mesh, spin-polarised): 9 to 10 s each on 4 vCPUs (Intel Xeon).", "PBEsol+U search for the lowest filling of the orbitals (10 atoms, 3×3×3 k-mesh, spin-polarised, light settings): 22 s on 4 vCPUs (Intel Xeon).", "Together these used 2.7 vCPU-hours."]}}